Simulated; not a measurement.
{"formula": "Ti6NbZn", "space_group": "P4/mmm", "property": "electric field gradients and quadrupole couplings", "method": {"name": "r²SCAN", "program": "dft", "known_error": "In our tests on 74 crystals, none a known magnet or with a U, 83 quadrupole couplings lay typically 10% from the measured ones, but small ones can be far off, and in four salts with nearly degenerate d orbitals Fe's Mössbauer splittings were mostly 1.6 to 3 times too large."}, "notes": ["The gradients are for atoms at rest. Vzz is the tensor's principal value of largest size. A coupling is the size of eQVzz/h, for the isotope's tabulated quadrupole moment Q (Stone, IAEA, INDC(NDS)-0833, 2021). A site's number counts its element's sites in the structure's order.", "The gradients are those of the magnetic state, whose order, uneven filling of the orbitals or slight distortion can give a site a gradient or an asymmetry that the structure's symmetry forbids. Where it makes a site's atoms differ, the largest is given. An NQR line leaves out the hyperfine field of that order, which would split it.", "The remaining notes are on the crystal's structure and ground state.", "r²SCAN can give a metal moments that are too large, or that the real one lacks, and can choose the wrong order."], "caution": "Some of these results are doubtful; see the notes after them.", "values": {"sites": {"Ti1": {"Vzz_1e21_V_per_m2": 3.58, "asymmetry": 0.25, "isotope": "49Ti", "quadrupole_coupling_size_MHz": 21.4, "highest_NQR_line_MHz": 4.55}, "Ti2": {"Vzz_1e21_V_per_m2": -0.74, "asymmetry": 0.35, "isotope": "49Ti", "quadrupole_coupling_size_MHz": 4.41, "highest_NQR_line_MHz": 0.934}, "Nb": {"Vzz_1e21_V_per_m2": 0.9, "asymmetry": 0.0, "Vzz_axis": "along c", "isotope": "93Nb", "quadrupole_coupling_size_MHz": 6.93, "highest_NQR_line_MHz": 1.15}, "Zn": {"Vzz_1e21_V_per_m2": 1.75, "asymmetry": 0.0, "isotope": "67Zn", "quadrupole_coupling_size_MHz": 5.17, "highest_NQR_line_MHz": 1.55}}}, "structure": {"cell": {"a": 6.241, "c": 3.488}, "sites": [["Ti", "2e", 0, 0.5, 0.5], ["Ti", "4j", 0.2508, 0.2508, 0], ["Nb", "1b", 0, 0, 0.5], ["Zn", "1d", 0.5, 0.5, 0.5]], "relaxed_in": "r²SCAN", "starting_structure": "a calculated one from the Alexandria database"}, "ground_state": {"method": "r²SCAN", "program": "dft", "energy_above_hull_meV_per_atom": 49, "magnetic_order": "ferrimagnetic"}, "notes_on_the_results": {"notes": ["By Löwdin's projections, Nb's d orbitals hold 4.66 electrons, and dxy + dx²−y² − (dxz + dyz)/2 − dz² is +0.04, with z along the axis of Vzz. These counts move charge from anions to cations, so they compare only between sites with like neighbours, and to about 0.03 electron. A positive imbalance makes Vzz more positive, but uneven p orbitals, which aren't counted, often outweigh it.", "At Ti1, Ti2 and Zn, a coarser mesh of k-points may change the gradient by up to a quarter, or by 0.04 × 10²¹ V/m² where it is small."]}, "run_times": {"this_property": ["r²SCAN single point with electric field gradients, 2 runs (8 atoms, spin-polarised): 32 s (1,300 k-points) and 41 s (2,904 k-points) on 16 vCPUs (AMD EPYC).", "r²SCAN single point (8 atoms, 640 k-points, spin-polarised): 86 s on 4 vCPUs (AMD EPYC).", "Together these used 25 vCPU-minutes."]}}